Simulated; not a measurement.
{"formula": "C18H42N4O4", "space_group": "P-1", "property": "Bader charges", "method": {"name": "r²SCAN+rVV10, with Bader's analysis of the density", "program": "our DFT code", "known_error": "In our tests on over 100 crystals, our DFT code's and VASP's mean charges of an element differed by 0.01 e in the median, and by about 0.3 e at most, in perchlorates, where our DFT code's match a calculation with all the electrons."}, "notes": ["Sites are numbered by element in the order of the structure's list, and are given only where an element's atoms differ by 0.05 e or more.", "A Bader charge is not an oxidation state: in a salt it's usually smaller, and in an alloy it also counts how the atoms share the space.", "Our own script averages the atoms' charges, and gives any maximum of the density on a bond between two like atoms of a non-metal or metalloid to those atoms.", "The remaining notes are on the crystal's structure and ground state.", "In a crystal of molecules, the gap in r²SCAN+rVV10 was typically 35 to 45% narrower than by G₀W₀ in our tests."], "structure": {"cell": {"a": 5.106, "b": 7.295, "c": 14.645, "alpha": 105, "beta": 93.25, "gamma": 104.41}, "sites": [["C", "2i", -0.0034, 0.1119, 0.2813], ["C", "2i", 0.0687, 0.2502, 0.2189], ["C", "2i", 0.1656, 0.669, 0.8036], ["C", "2i", 0.1525, 0.8822, 0.3623], ["C", "2i", 0.2266, 0.024, 0.3018], ["C", "2i", 0.3084, 0.6563, 0.4462], ["C", "2i", 0.3829, 0.7963, 0.3848], ["C", "2i", 0.4627, 0.4305, 0.5309], ["C", "2i", 0.4738, 0.7709, 0.065], ["H", "2i", 0.0278, 0.2378, 0.6747], ["H", "2i", 0.058, 0.8088, 0.6512], ["H", "2i", 0.0913, 0.9583, 0.4292], ["H", "2i", 0.1256, 0.1712, 0.152], ["H", "2i", 0.1264, 0.5365, 0.4106], ["H", "2i", 0.1367, 0.6425, 0.9322], ["H", "2i", 0.1862, 1.0077, 0.7535], ["H", "2i", 0.112, 0.1825, 0.943], ["H", "2i", 0.2112, 0.5748, 0.7387], ["H", "2i", 0.2472, 0.3734, 0.2541], ["H", "2i", 0.2496, 0.7349, 0.5131], ["H", "2i", 0.2816, 0.9464, 0.2341], ["H", "2i", 0.2782, 0.0416, 0.9937], ["H", "2i", 0.2806, 0.3107, 0.4955], ["H", "2i", 0.2735, 0.5734, 0.1286], ["H", "2i", 0.3504, 0.7901, 0.8343], ["H", "2i", 0.4092, 0.143, 0.3377], ["H", "2i", 0.3785, 0.4147, 0.8745], ["H", "2i", 0.4043, 0.51, 0.5977], ["H", "2i", 0.4432, 0.7195, 0.3179], ["H", "2i", 0.4365, 0.0833, 0.5789], ["O", "2i", 0.1036, 0.55, 0.8679], ["O", "2i", 0.262, 0.8181, 0.0415], ["N", "2i", 0.2866, 0.151, 0.9617], ["N", "2i", 0.462, 0.6422, 0.1165]], "relaxed_in": "r²SCAN+rVV10", "starting_structure": "a measured one from the Crystallography Open Database"}, "values": {"mean_charges_e": {"C": 0.3, "H": 0.12, "O": -1.24, "N": -1.34}, "charges_of_unlike_sites_e": {"C1": 0.02, "C2": 0.02, "C3": 0.49, "C4": 0.03, "C5": 0.03, "C6": 0.03, "C7": 0.03, "C8": 0.03, "C9": 2.02, "H1": -0.01, "H2": -0.02, "H3": -0.02, "H4": 0.01, "H5": -0.01, "H6": 0.62, "H7": 0.0, "H8": 0.49, "H9": 0.01, "H10": -0.01, "H11": -0.02, "H12": 0.01, "H13": 0.49, "H14": -0.01, "H15": 0.49, "H16": 0.02, "H17": -0.02, "H18": 0.49, "H19": -0.02, "H20": -0.01, "H21": -0.01, "O1": -1.18, "O2": -1.3}, "mean_basin_volumes_Å3": {"C": 7.6, "H": 5.7, "O": 16.0, "N": 16.7}}, "ground_state": {"method": "r²SCAN+rVV10", "program": "our DFT code", "energy_above_hull_meV_per_atom": 53, "magnetic_order": "none"}, "notes_on_the_results": {"notes": ["The remaining notes are on the crystal's structure and ground state.", "Its volume ends 8% smaller than in the measured structure from which it began. The calculation leaves out thermal and zero-point expansion."]}, "run_times": {"this_property": ["Our DFT code, r²SCAN+rVV10 single point with Bader charges (68 atoms, 96 k-points): 33 s on 16 vCPUs (AMD EPYC)."]}}